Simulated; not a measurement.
{"formula": "ScIrGe", "space_group": "P4/nmm", "property": "plasma frequency and Fermi velocity", "method": {"name": "r²SCAN", "program": "The DFT code and BoltzTraP2 26.3.1", "known_error": "In our tests on 28 metals, its plasma frequencies missed the measured ones by 13% in the median and were mostly too high, most of all in the magnets Fe and FeSn, at 1.7 and 2.6 times the measured."}, "notes": ["BoltzTraP2 interpolated the bands from 180 irreducible k-points. The sums over the Fermi surface are at 300 K, without spin–orbit coupling. The plasma frequency is Drude's, unscreened. All electrons are taken to have one mean free path λ, which isn't calculated. Correlations that make electrons heavier are left out."], "caution": "The crystal's structure or ground state is in some doubt; see the notes after the results.", "structure": {"origin_choice": 2, "cell": {"a": 4.04, "c": 6.464}, "sites": [["Sc", "2c", 0.25, 0.25, 0.3069], ["Ir", "2a", 0.75, 0.25, 0], ["Ge", "2c", 0.25, 0.25, 0.7562]], "relaxed_in": "r²SCAN", "starting_structure": "a guess, made by putting other elements into a known structure and scaling its cell"}, "values": {"plasma_frequency_eV": 2.55, "rms_fermi_velocity_1e5_m_per_s": 3.76, "resistivity_times_mean_free_path_1e-16_ohm_m2": 30.2, "lowest_plasma_frequency_eV": 2.26, "highest_plasma_frequency_eV": 3.04, "resistivity_times_mean_free_path_along_best_axis_1e-16_ohm_m2": 23.6, "resistivity_times_mean_free_path_along_worst_axis_1e-16_ohm_m2": 35.2}, "ground_state": {"method": "r²SCAN", "program": "dft", "energy_above_hull_meV_per_atom": 128, "magnetic_order": "none"}, "notes_on_the_results": {"notes": ["The plasma frequency is 2.26 eV in the ab plane and 3.04 along c, with a root mean square of 2.55. On their own k-mesh, these sums have 0.31 states per eV and atom at the Fermi level.", "The resistivity times λ is 35.2 × 10⁻¹⁶ Ω m² in the ab plane and 23.6 along c, with a harmonic mean of 30.2.", "The remaining notes are on the crystal's structure and ground state.", "The crystal's relaxation moved far from the starting structure.", "The crystal lies 128 meV per atom above another structure of this formula, one from the Materials Project in space group Pnma."]}, "run_times": {"this_property": ["r²SCAN single point with band energies, 3 runs (6 atoms, 392 k-points): from 11 s (bands at 75 k-points) to 56 s (bands at 320 k-points) on 4 vCPUs, summing to 79 s.", "BoltzTraP2, band interpolation and Boltzmann transport, 2 runs (6 atoms, 4 bands): 2 s (180 irreducible k-points) and 3 s (75 irreducible k-points) on 4 vCPUs (AMD EPYC).", "Together these used 5.6 vCPU-minutes."]}}